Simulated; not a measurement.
{"formula": "C14H26Cl4Hg2N2O4P2S2", "space_group": "P-1", "property": "band gap", "method": {"name": "HSE06, without phonons or spin–orbit coupling, but for the values that name the coupling", "program": "dft", "known_error": "In our tests on 150 semiconductors to which it gave 1 to 4 eV, HSE06 missed the measured gap by 0.3 eV on average, and was up to about 1 eV too narrow in ionic ones."}, "notes": ["The change that spin–orbit coupling makes to the gap is from HSE06 made self-consistent with it.", "Coordinates of k are in the reciprocal axes of the conventional cell."], "values": {"band_gap_eV": 3.32, "gap_type": "direct", "valence_top_at": "zone-boundary point k = (0, 0, 0.5)", "conduction_bottom_at": "zone-boundary point k = (0, 0, 0.5)", "least_direct_gap_eV": 3.32, "band_gap_with_spin_orbit_eV": 3.33, "least_direct_gap_with_spin_orbit_eV": 3.33}, "structure": {"cell": {"a": 7.448, "b": 7.387, "c": 12.614, "alpha": 100.97, "beta": 102.84, "gamma": 102.72}, "sites": [["N", "2i", 0.25, 0.3829, 0.2819], ["H", "2i", 0.0484, 0.8662, 0.5379], ["H", "2i", 0.0654, 0.8256, 0.1898], ["H", "2i", 0.0281, 0.9373, 0.7364], ["H", "2i", 0.1578, 0.4834, 0.4782], ["H", "2i", 0.2145, 0.0882, 0.6183], ["H", "2i", 0.2506, 0.7089, 0.2008], ["H", "2i", 0.2038, 0.9936, 0.3971], ["H", "2i", 0.2942, 0.8806, 0.5869], ["H", "2i", 0.3045, 0.3182, 0.222], ["H", "2i", 0.2753, 0.9535, 0.7856], ["H", "2i", 0.3761, 0.0395, 0.3217], ["H", "2i", 0.3833, 0.8697, 0.4036], ["H", "2i", 0.3818, 0.5792, 0.6663], ["Hg", "2i", 0.3784, 0.7015, 0.9734], ["C", "2i", 0.1636, 0.7744, 0.2471], ["C", "2i", 0.1475, 0.8902, 0.7152], ["C", "2i", 0.1774, 0.933, 0.6077], ["C", "2i", 0.2886, 0.9285, 0.3491], ["C", "2i", 0.3073, 0.4906, 0.4867], ["C", "2i", 0.3727, 0.4445, 0.3923], ["C", "2i", 0.4338, 0.5451, 0.5934], ["P", "2i", 0.038, 0.4132, 0.2381], ["O", "2i", 0.0426, 0.6273, 0.2839], ["O", "2i", 0.1033, 0.6812, 0.6997], ["S", "2i", 0.0354, 0.6898, 0.9275], ["Cl", "2i", 0.3982, 0.104, 0.1127], ["Cl", "2i", 0.4203, 0.357, 0.8556]], "relaxed_in": "r²SCAN+rVV10", "starting_structure": "a measured one from the Crystallography Open Database"}, "ground_state": {"method": "r²SCAN+rVV10", "program": "dft", "energy_above_hull_meV_per_atom": 142, "band_gap_eV": 2.51, "band_gap_with_spin_orbit_eV": 2.52, "magnetic_order": "none"}, "notes_on_the_results": {"notes": ["The remaining notes are on the crystal's structure and ground state.", "Its volume ends 5% smaller than in the measured structure from which it began. The calculation leaves out thermal and zero-point expansion."]}, "run_times": {"this_property": ["HSE06 single point with band energies (56 atoms, 18 k-points, bands at 6 k-points): 49 s on 32 vCPUs (AMD EPYC).", "HSE06 single point with band energies (56 atoms, 9 k-points, bands at 1 k-point): 39 s on 16 vCPUs (AMD EPYC).", "HSE06+SOC single point with band energies (56 atoms, 9 k-points, bands at 1 k-point): 7.0 min on 8 vCPUs (AMD EPYC).", "Together these used 93 vCPU-minutes."]}}